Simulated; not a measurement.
{"formula": "Bi2Sn2Se5", "space_group": "P-3m1", "property": "Bader charges", "method": {"name": "r²SCAN+rVV10, with Bader's analysis of the density", "program": "our DFT code", "known_error": "In our tests on over 100 crystals, our DFT code's and VASP's mean charges of an element differed by 0.01 e in the median, and by about 0.3 e at most, in perchlorates, where our DFT code's match a calculation with all the electrons."}, "notes": ["Sites are numbered by element in the order of the structure's list, and are given only where an element's atoms differ by 0.05 e or more.", "A Bader charge is not an oxidation state: in a salt it's usually smaller, and in an alloy it also counts how the atoms share the space.", "Our own script averages the atoms' charges, and gives any maximum of the density on a bond between two like atoms of a non-metal or metalloid to those atoms.", "The values leave out spin–orbit coupling.", "The remaining notes are on the crystal's structure and ground state.", "Without spin–orbit coupling, the gap in r²SCAN+rVV10 of a compound of Pb, Bi or Po can be far wider than the real one, as it is in PbTe and Bi₂Te₃.", "With spin–orbit coupling a gap in r²SCAN+rVV10 is usually too narrow, so it needn't be nearer the real one than the gap without."], "structure": {"cell": {"a": 4.182, "c": 16.697}, "sites": [["Bi", "2c", 0, 0, 0.3261], ["Sn", "2d", "1/3", "2/3", 0.1061], ["Se", "1a", 0, 0, 0], ["Se", "2d", "1/3", "2/3", 0.4173], ["Se", "2d", "1/3", "2/3", 0.7904]], "relaxed_in": "r²SCAN+rVV10", "starting_structure": "a calculated one, made by putting other elements into a structure from the Materials Project or the Crystallography Open Database and relaxing it with the learned potential PET-OMat"}, "values": {"mean_charges_e": {"Bi": 1.08, "Sn": 0.94, "Se": -0.81}, "charges_of_unlike_sites_e": {"Se1": -0.92, "Se2": -0.65, "Se3": -0.91}, "mean_basin_volumes_Å3": {"Bi": 24.7, "Sn": 23.2, "Se": 31.4}}, "ground_state": {"method": "r²SCAN+rVV10", "program": "our DFT code", "energy_above_hull_meV_per_atom": 18, "magnetic_order": "none"}, "run_times": {"this_property": ["Our DFT code, r²SCAN+rVV10 single point with Bader charges (9 atoms, 225 k-points): 30 s on 4 vCPUs (AMD EPYC)."]}}